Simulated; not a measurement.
{"formula": "AgBS2O8", "space_group": "P4/ncc", "property": "large polarons", "method": {"name": "r²SCAN, by Fröhlich's model and Feynman's solution of it, from the band masses, the Born charges and the vibrations at Γ", "program": "dft", "known_error": "In our tests on six simple semiconductors and halides, the electrons' coupling lay within 20% of the value that follows from measurements in five (listed by Devreese, arXiv:cond-mat/0004497) and was half of it in CuCl (whose measured phonon we took from memory), and holes, edges of d or f bands and compounds of Pb, Bi or Po weren't tested."}, "notes": ["Masses are in electron masses, at the polar phonons' energy from each band edge, and α is the Fröhlich coupling. The model leaves out short-range forces, which can trap a carrier whatever its α.", "Here k is in the reciprocal vectors of the cell that is given.", "The remaining notes are on the crystal's structure and ground state.", "r²SCAN puts Cu's and Ag's filled d levels too high, so such a compound's gap is typically 0.8 to 1.5 eV too narrow, and can close."], "values": {"electron_frohlich_coupling": 5.21, "electron_polaron_binding_meV": 187, "electron_polaron_mass_m_e": 3.0, "hole_frohlich_coupling": null, "hole_polaron_binding_meV": null, "hole_polaron_mass_m_e": null, "mean_longitudinal_polar_phonon_meV": 33}, "structure": {"origin_choice": 2, "cell": {"a": 8.68, "c": 7.298}, "sites": [["Ag", "4c", 0.25, 0.25, 0.0749], ["B", "4b", 0.75, 0.25, 0], ["S", "8f", 0.0875, 0.9125, 0.25], ["O", "16g", 0.0616, 0.115, 0.8277], ["O", "16g", 0.1122, 0.7176, 0.8908]], "relaxed_in": "r²SCAN", "starting_structure": "a calculated one from the Open Quantum Materials Database"}, "ground_state": {"method": "r²SCAN", "program": "dft", "energy_above_hull_meV_per_atom": 0, "magnetic_order": "none"}, "notes_on_the_results": {"notes": ["ε∞ is 2.78 and ε₀ is 9.58, and 1/ε∞ − 1/ε₀, as a mean over directions, is 0.255. The longitudinal polar modes that screen most lie between 9 and 149 meV. One mean stands for them only roughly.", "Electrons, at Γ: the conductivity mass is 0.69, and α uses ⟨√m⟩² = 0.69. Summed over the polar modes, α is 5.21, and with a mean phonon of 33 meV the length √(ħ/2mω) is 12.9 Å. The polaron is bound by 187 meV, and its mass is 3.0.", "Holes, at a point near k = (0.5, 0.5, 0.34): the conductivity mass is 8.7, and α uses ⟨√m⟩² = 12, over 2 bands. Summed over the polar modes, α is 21.51, and with a mean phonon of 33 meV the length √(ħ/2mω) is 3.1 Å. The polaron is bound by 1730 meV, and its mass is 94000. With the band's anisotropy, the coupling is taken to add to the polaron's mass as α = 27.56 would in a round band. The bands' mixing, which is left out, would make the polaron heavier. By direction and band, the masses run from about 3.9 to 30 or more, so one mass stands for them only roughly. The polaron's binding and mass are unsure, since so strongly coupled a carrier may well trap itself and hop, which a large polaron's model doesn't describe. None of these numbers for the holes counts as a value, since in r²SCAN another valley at a point near k = (0, 0, 0.29), or a flat stretch of the band, lies within 0.05 eV of their edge, and the model leaves that out."]}, "run_times": {"this_property": ["r²SCAN DFPT Γ-point phonons, permittivity and Born charges with their ground state (48 atoms, 16 k-points, further k-points of its own for the field's response): 1.8 min on 16 vCPUs (AMD EPYC).", "r²SCAN single point with band energies, 4 runs (48 atoms, 16 k-points): from 12 s (bands at 13 k-points) to 24 s (bands at 49 k-points) on 16 vCPUs (AMD EPYC), summing to 74 s.", "r²SCAN single point with band energies (48 atoms, 16 k-points, bands at 1 k-point): 26 s on 4 vCPUs (Intel Xeon).", "Together these used 50 vCPU-minutes."]}}